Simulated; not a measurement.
{"formula": "Co5RhS8", "space_group": "F-43m", "property": "relaxed structure and formation energy", "method": {"name": "r²SCAN", "program": "dft", "known_error": "On compounds other than oxides and halides in our tests, it missed measured formation enthalpies by 0.06 eV per atom and volumes by 1.6% on average. Its competing phases and elements may have used any of our builds. Put on one zero, their energies agreed within 0.13 meV per atom in nine of ten, but about one magnetic run in fifty ended in another state."}, "notes": ["A learned potential took the relaxation's first steps, and DFT finished it. No distortion of lower symmetry was looked for, except any that an order of spins or orbitals brings, so the crystal may be unstable against one.", "The hull is built from a list of measured and predicted phases of these elements, in the same method. Most of those were relaxed by a learned potential and then loosely by DFT, which in a few left the potential's cell as it was.", "In our tests the cohesive energies of 22 transition metals missed by 0.4 eV per atom on average, and a compound carries its elements' errors in proportion.", "A label such as Co1 counts that element's sites, in the structure's order.", "The formation energy is relative to ferromagnetic fcc Co (lower in r²SCAN than its usual form), fcc Rh and orthorhombic S₈.", "Our list of phases has no other structure of this formula, so none was compared.", "r²SCAN's large moments can open a gap in a chalcogenide or pnictide of Fe, Co or Ni that is really a metal, as FeSe is, though a real gap may also be over twice as wide.", "r²SCAN can choose the wrong magnetic order, or give one to a crystal that really has none."], "structure": {"cell": {"a": 9.457}, "sites": [["Co", "4a", 0, 0, 0], ["Co", "16e", 0.625, 0.625, 0.625], ["Rh", "4c", 0.25, 0.25, 0.25], ["S", "16e", 0.3887, 0.3887, 0.3887], ["S", "16e", 0.864, 0.864, 0.864]], "relaxed_in": "r²SCAN", "before_relaxation": {"source": "a calculated one from the Alexandria database", "space_group": "F-43m", "cell": {"a": 9.392}, "sites": [["Co", "4a", 0, 0, 0], ["Co", "16e", 0.6275, 0.6275, 0.6275], ["Rh", "4c", 0.25, 0.25, 0.25], ["S", "16e", 0.3882, 0.3882, 0.3882], ["S", "16e", 0.8681, 0.8681, 0.8681]]}}, "values": {"formation_energy_eV_per_atom": -0.501, "energy_above_hull_meV_per_atom": 57, "cohesive_energy_eV_per_atom": 4.27, "band_gap_eV": 0.06, "gap_is_direct": false, "least_direct_gap_eV": 0.35, "density_g_per_cm3": 5.14, "volume_Å3_per_atom": 15.1, "magnetic_order": "ferrimagnetic", "kind_of_order_is_decided_in_this_method": true, "net_moment_μB_per_formula_unit": 0.02, "dimensions_of_bonding": 3, "is_polar": false, "nearest_neighbours_Å": {"Co–S": 2.23, "Rh–S": 2.27}, "neighbours": {"Co1": "4 S at 2.23 Å [CoS₄ tetrahedron]", "Co2": "6 S (3 at 2.24 and 3 at 2.26 Å) [CoS₆ octahedron, angles 83 to 96°]", "Rh": "4 S at 2.27 Å [RhS₄ tetrahedron]", "S1": "3 Co at 2.24 Å and 1 Rh at 2.27 Å", "S2": "4 Co (1 at 2.23 and 3 at 2.26 Å)"}, "shortest_distances_of_other_pairs_Å": {"Co–Co": 3.34, "Co–Rh": 3.92}, "lowest_mixture_of_other_formulas": [{"formula": "Co3S4", "space_group": "Fd-3m", "share_of_atoms": 0.75, "formation_energy_eV_per_atom": -0.541, "structure_is_from": "the Materials Project"}, {"formula": "CoRh2S4", "space_group": "Fd-3m", "share_of_atoms": 0.25, "formation_energy_eV_per_atom": -0.61, "structure_is_from": "the Materials Project"}], "energy_above_that_mixture_meV_per_atom": 57}, "notes_on_the_results": {"notes": ["Through its 4 S, Co1 shares corners with 12 Co (Co–S–Co 122°). Through its 6 S, Co2 shares edges with 6 Co, and corners with 3 Co (Co–S–Co 122°) and 3 Rh. Through its 4 S, Rh shares corners with 12 Co.", "The band gap runs from the top of the valence bands at L in the spin of the negative moments to the bottom of the conduction bands at X in the other. The least direct gap within one spin lies at W."]}, "run_times": {"relaxation_and_ground_state": ["The learned potential PET-OMat, first guess at the structure, which DFT may not use (14 atoms): 7 s on 4 vCPUs (Intel Xeon).", "r²SCAN single point, 6 runs (14 atoms, spin-polarised): from 27 s (4×4×4 k-mesh) to 2.2 min (6×6×6 k-mesh, light settings) on 4 vCPUs (AMD EPYC), summing to 5.7 min.", "r²SCAN single point, 2 runs (spin-polarised, light settings): 38 s (14 atoms, 6×6×6 k-mesh) and 2.8 min (28 atoms, 108 k-points) on 16 vCPUs (AMD EPYC).", "r²SCAN relaxation (14 atoms, 6×6×6 k-mesh, spin-polarised, 5 steps): 17 s on 16 vCPUs (AMD EPYC).", "r²SCAN single point, 9 runs (14 atoms): from 8 s (6×6×6 k-mesh, light settings) to 31 s (6×6×6 k-mesh, spin-polarised, light settings) on 4 vCPUs (AMD EPYC), summing to 3.2 min.", "r²SCAN single point, 5 runs (spin-polarised, light settings): from 12 s (14 atoms, 6×6×6 k-mesh) to 64 s (28 atoms, 108 k-points) on 16 vCPUs (AMD EPYC), summing to 2.8 min.", "r²SCAN single point with band energies, 2 runs (14 atoms, 432 k-points, spin-polarised): 13 s (bands at 22 k-points) and 20 s (bands at 46 k-points) on 16 vCPUs (AMD EPYC).", "Together these used 2.5 vCPU-hours."]}}